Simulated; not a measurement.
{"formula": "Mg5Ag6Au", "space_group": "Immm", "property": "electric field gradients and quadrupole couplings", "method": {"name": "r²SCAN", "program": "dft", "known_error": "These runs use's own PAW data, which differ from the ground state's."}, "notes": ["The gradients are for atoms at rest. Vzz is the tensor's principal value of largest size. A coupling is the size of eQVzz/h, for the isotope's tabulated quadrupole moment Q (Stone, IAEA, INDC(NDS)-0833, 2021). A site's number counts its element's sites in the structure's order.", "Spin–orbit coupling is left out, which can move the gradients at and beside Au. In our tests it moved some heavy elements' by next to nothing, and Bi's in Bi₂Se₃ by over half."], "caution": "Some of these results are doubtful; see the notes after them.", "structure": {"cell": {"a": 4.517, "b": 6.96, "c": 13.526}, "sites": [["Mg", "2a", 0, 0, 0], ["Mg", "4i", 0, 0, 0.3425], ["Mg", "4j", 0.5, 0, 0.1709], ["Ag", "4h", 0, 0.2642, 0.5], ["Ag", "8l", 0, 0.2434, 0.168], ["Au", "2d", 0.5, 0, 0.5]], "relaxed_in": "r²SCAN", "starting_structure": "a calculated one from the Alexandria database"}, "values": {"sites": {"Mg1": {"Vzz_1e21_V_per_m2": 0.58, "asymmetry": 0.47, "isotope": "25Mg", "quadrupole_coupling_size_MHz": 2.81, "highest_NQR_line_MHz": 0.809}, "Mg2": {"Vzz_1e21_V_per_m2": 0.05, "asymmetry": 0.22, "isotope": "25Mg", "quadrupole_coupling_size_MHz": 0.259, "highest_NQR_line_MHz": 0.077}, "Mg3": {"Vzz_1e21_V_per_m2": null}, "Ag1": {"Vzz_1e21_V_per_m2": 2.86, "asymmetry": 0.97}, "Ag2": {"Vzz_1e21_V_per_m2": -3.42, "asymmetry": 0.45}, "Au": {"Vzz_1e21_V_per_m2": 2.52, "asymmetry": 0.44, "Vzz_axis": "along a", "isotope": "197Au", "quadrupole_coupling_size_MHz": 33.3, "highest_NQR_line_MHz": 17.2}}}, "ground_state": {"method": "r²SCAN", "program": "dft", "energy_above_hull_meV_per_atom": 56, "magnetic_order": "none"}, "notes_on_the_results": {"notes": ["In 10²¹ V/m², Vzz comes out as −0.1 (asymmetry 0.48) at Mg3. That isn't given as a value, since it changes much with the k-points.", "At Au, a coarser mesh of k-points changes the gradient by 14%.", "By Löwdin's projections in the DFT code, Au's d orbitals hold 9.81 electrons, and dxy + dx²−y² − (dxz + dyz)/2 − dz² is 0.00, with z along the axis of Vzz. These counts move charge from anions to cations, so they compare only between sites with like neighbours, and to about 0.03 electron. A positive imbalance makes Vzz more positive, but uneven p orbitals, which aren't counted, often outweigh it.", "The gradient at Au is less sure than the known error says. Those of linear gold(I) were 11 to 38% too small, and those of square-planar gold(III) up to 1.9 mm/s off, most of all where the measured one is near zero.", "At Mg1, Mg2, Ag1 and Ag2, a coarser mesh of k-points may change the gradient by up to a quarter, or by 0.04 × 10²¹ V/m² where it is small.", "Where the asymmetry is near 1, Vzz's sign and axis say little."]}, "run_times": {"this_property": ["r²SCAN single point with electric field gradients (12 atoms, 960 k-points): 3.6 min on 4 vCPUs (Intel Xeon).", "r²SCAN single point with electric field gradients on a coarser k-mesh as a check (12 atoms, 432 k-points): 60 s on 4 vCPUs (Intel Xeon).", "r²SCAN single point (12 atoms, 432 k-points): 22 s on 16 vCPUs (Intel Xeon).", "Together these used 24 vCPU-minutes."]}}